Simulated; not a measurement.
{"formula": "NaCl3", "space_group": "Pnma", "property": "elastic stiffness", "method": {"name": "r²SCAN, from the stresses under small strains with the atoms relaxed, at 0 K", "program": "dft", "known_error": "In our tests of r²SCAN on semiconductors and insulators without moments, the bulk modulus was typically 6% from the measured one (167 crystals), and the shear modulus 4%, mostly too high (57)."}, "notes": ["The remaining notes are on the crystal's structure and ground state.", "DFT overbinds the Cl₃⁻ ion. In our test of the free ion, Cl⁻ and Cl₂ bind by 1.07 eV in CCSD(T), but by 1.50 in r²SCAN and 1.29 in HSE06. So a crystal that holds it can seem more stable than it is, by about that difference for each ion. In our tests on three salts of Br₃⁻ and I₃⁻, which are measured from the solid halogens, r²SCAN and HSE06 differed by under 0.1 eV, against 0.6 to 0.7 for those of F₃⁻.", "The gap of a halide in r²SCAN is typically 25 to 35% too narrow, by our tests."], "caution": "Some of these results are doubtful; see the notes after them.", "values": {"bulk_modulus_GPa": null, "shear_modulus_GPa": null, "young_modulus_GPa": null, "poisson_ratio": null, "elastically_stable": null, "elastic_constants_GPa": null, "density_g_per_cm3": 2.25}, "structure": {"cell": {"a": 8.424, "b": 5.596, "c": 8.096}, "sites": [["Na", "4c", 0.1832, 0.25, 0.0594], ["Cl", "4c", 0.1219, 0.25, 0.552], ["Cl", "4c", 0.3592, 0.25, 0.363], ["Cl", "4c", 0.417, 0.25, 0.7919]], "relaxed_in": "r²SCAN", "starting_structure": "a calculated one from the Open Quantum Materials Database"}, "ground_state": {"method": "r²SCAN", "program": "dft", "energy_above_hull_meV_per_atom": 72, "magnetic_order": "none"}, "notes_on_the_results": {"notes": ["A strain of about 1% moves atoms by up to 0.16 Å, too far for the stresses to be taken as linear in it, so there are no reliable elastic constants. The crystal is very soft along that motion, or unstable. Atoms of the site Na move furthest, one of them roughly along b, under the strain ε₃ = +1%, ε₆ = −1.5% (x along a and y in the plane of a and b).", "A linear fit to the stresses all the same gives, in GPa, C₁₁ = 32.0, C₁₂ = 16.0, C₁₃ = 13.7, C₂₂ = 16.6, C₂₃ = 9.4, C₃₃ = 19.3, C₄₄ = −3.4, C₅₅ = 11.4, C₆₆ = 8.7 (atoms relaxed under strains of about 1%, x along a and y in the plane of a and b). By those the crystal would be mechanically unstable, but such a fit can't show that it is. These numbers may be far off, and don't count as results.", "The remaining notes are on the crystal's structure and ground state.", "Another structure of this formula, one from OQMD in space group R-3m, lies 13 meV per atom below the crystal."]}, "run_times": {"this_property": ["r²SCAN relaxation in a fixed cell for the elastic constants, 6 runs (16 atoms, 54 k-points): from 15 s (7 steps) to 24 s (10 steps) on 16 vCPUs (AMD EPYC), summing to 1.8 min."]}}